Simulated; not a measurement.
{"formula": "Mg4Rh", "space_group": "Pbam", "property": "orbital make-up of the electronic states", "method": {"name": "r²SCAN, with Löwdin's projections of the states", "program": "our DFT code", "known_error": "In our tests on 61 crystals, our DFT code and VASP agreed within 0.05 eV on a centre and 1 point on a share nine times in ten, but another choice of orbitals often changes a share by 10 to 60% of itself, and typically moves a centre by 0.1 eV, or by 0.3 for an early metal's d and 0.7 for a metal's p."}, "notes": ["Our DFT code projects the states on free atoms' orbitals, made orthogonal by Löwdin's method, and our own script averages over energy, so counts and shares are approximate.", "A shell's centre is the mean energy of the middle 80% of its filled states, over all its element's atoms, and its marks are the means around their 10% and 90% points. Its count includes its share of the bonds, so a formally empty shell has one too.", "Energies are from the Fermi level, and states are counted down to −12 eV. A shell may have gaps between its marks, so its centre is a mean and needn't be a level. Weight in a distant band can pull a mark far out, and the centre too.", "Densities of states are of both spins, and are converged to about 5%, except beside narrow peaks and in dips. Those at the Fermi level are averaged over about 0.1 eV, so beside a steep edge they take in its tail.", "The remaining notes are on the crystal's structure and ground state.", "Another structure of this formula, one from Alexandria in space group I4/m, lies 95 meV per atom below the crystal."], "caution": "Some of these results are doubtful; see the notes after them.", "structure": {"cell": {"a": 5.496, "b": 7.928, "c": 4.617}, "sites": [["Mg", "4g", 0.0882, 0.3268, 0], ["Mg", "4h", 0.2288, 0.0809, 0.5], ["Rh", "2a", 0, 0, 0]], "relaxed_in": "r²SCAN", "starting_structure": "a calculated one from the Alexandria database"}, "values": {"filled_shells": {"Rh 4d": {"electrons_per_atom": 9.1, "centre_eV": -2.19, "lower_mark_eV": -3.1, "upper_mark_eV": -1.3}}, "states_at_the_fermi_level_per_eV_per_atom": 0.4, "mean_states_per_eV_per_atom_in_ranges_from_the_fermi_level": {"−1.5 to 0 eV": 0.41, "−0.3 to 0 eV": 0.4, "0 to 0.3 eV": 0.41, "0 to 1.5 eV": 0.37}, "shares_at_the_fermi_level_percent": {"Rh 4d": 19, "the rest": 81}, "states_at_the_fermi_level_per_eV_per_atom_of_its_element": {"Rh 4d": 0.38}}, "ground_state": {"method": "r²SCAN", "program": "our DFT code", "energy_above_hull_meV_per_atom": 105, "magnetic_order": "none"}, "notes_on_the_results": {"notes": ["Within 1.5 eV of the Fermi level the density of states, per eV and atom and averaged over about 0.1 eV, is highest (0.53) at the lower end of that range. Within 1.5 eV of the Fermi level it is lowest (0.30) at +1.20 eV.", "The rest of the states lies in shells that aren't named, such as most elements' outer s, or in no orbital, as between the atoms. At the Fermi level it is so large that the named shells are a poor description. Most metals' empty p shells aren't projected on, so their neighbours' counts and shares take in part of that weight."]}, "run_times": {"this_property": ["Our DFT code, r²SCAN single point with density of states (10 atoms, 280 k-points, 1,512-point k-mesh for the density of states): 32 s on 16 vCPUs (Intel Xeon)."]}}